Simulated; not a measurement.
{"formula": "YAgPd6O8", "space_group": "Pm-3", "property": "relaxed structure and formation energy", "method": {"name": "r²SCAN", "program": "dft", "known_error": "On oxides and halides in our tests, it missed measured formation enthalpies by 0.07 eV per atom and volumes by 1% on average. Its competing phases and elements may have used any of our builds. Put on one zero, their energies agreed within 0.13 meV per atom in nine of ten, but about one magnetic run in fifty ended in another state."}, "notes": ["A learned potential took the relaxation's first steps, and DFT finished it. No distortion of lower symmetry was looked for, except any that an order of spins or orbitals brings, so the crystal may be unstable against one.", "The hull is built from a list of measured and predicted phases of these elements, in the same method. Most of those were relaxed by a learned potential and then loosely by DFT, which in a few left the potential's cell as it was.", "In our tests the cohesive energies of 22 transition metals missed by 0.4 eV per atom on average, and a compound carries its elements' errors in proportion.", "Our list of phases has no other structure of this formula, so none was compared.", "r²SCAN puts Cu's and Ag's filled d levels too high, so such a compound's gap is typically 0.8 to 1.5 eV too narrow, and can close."], "caution": "Some of these results are doubtful; see the notes after them.", "structure": {"cell": {"a": 5.776}, "sites": [["Ag", "1a", 0, 0, 0], ["Y", "1b", 0.5, 0.5, 0.5], ["Pd", "6f", 0.2494, 0, 0.5], ["O", "8i", 0.2615, 0.2615, 0.2615]], "relaxed_in": "r²SCAN", "before_relaxation": {"source": "a calculated one, made by putting other elements into a structure from the Materials Project or the Crystallography Open Database and relaxing it with the learned potential PET-OMat", "space_group": "Pm-3", "cell": {"a": 5.83}, "sites": [["Ag", "1a", 0, 0, 0], ["Y", "1b", 0.5, 0.5, 0.5], ["Pd", "6f", 0.2493, 0, 0.5], ["O", "8i", 0.2628, 0.2628, 0.2628]]}}, "values": {"formation_energy_eV_per_atom": -1.065, "energy_above_hull_meV_per_atom": 18, "cohesive_energy_eV_per_atom": 4.46, "band_gap_eV": 0.0, "states_at_fermi_level_per_eV_per_atom": 0.16, "unenhanced_sommerfeld_coefficient_mJ_per_K2_per_mol_of_atoms": 0.37, "density_g_per_cm3": 8.3, "volume_Å3_per_atom": 12.04, "magnetic_order": "none", "dimensions_of_bonding": 3, "is_polar": false, "nearest_neighbours_Å": {"Pd–O": 2.05, "Y–O": 2.39, "Ag–O": 2.62}, "neighbours": {"Ag": "8 O at 2.62 Å [AgO₈ cube]", "Y": "8 O at 2.39 Å [YO₈ cube]", "Pd": "4 O at 2.05 Å and 2 Pd at 2.88 and 2.90 Å [PdO₄ square, angles 85 to 95°]", "O": "3 Pd at 2.05 Å, 1 Y at 2.39 Å and 1 Ag at 2.62 Å"}, "shortest_distances_of_other_pairs_Å": {"Ag–Pd": 3.23, "Y–Pd": 3.23}, "lowest_mixture_of_other_formulas": [{"formula": "PdO", "space_group": "P4_2/mmc", "share_of_atoms": 0.5, "formation_energy_eV_per_atom": -0.586, "structure_is_from": "the Materials Project"}, {"formula": "YPd2O4", "space_group": "I4_1/a", "share_of_atoms": 0.438, "formation_energy_eV_per_atom": -1.806, "structure_is_from": "the Materials Project"}, {"formula": "Ag", "share_of_atoms": 0.062}], "energy_above_that_mixture_meV_per_atom": 18}, "notes_on_the_results": {"notes": ["The states at the Fermi level are averaged over about 0.1 eV. Its bands overlap so little that this average may be what gives it most of them, so they and the Sommerfeld coefficient are only rough.", "Through its 8 O, Ag shares edges with 12 Pd, and corners with 8 Y. Through its 8 O, Y shares edges with 12 Pd, and corners with 8 Ag. Through its 4 O, Pd shares edges with 2 Ag and 2 Y, and corners with 8 Pd (Pd–O–Pd 120°).", "The formation energy is relative to fcc Ag, hcp Y (ferromagnetic in r²SCAN, unlike the real metal; the moments lower that metal by about 40 meV per Y atom), fcc Pd (ferromagnetic in r²SCAN, unlike the real metal; the moments lower that metal by about 10 meV per Pd atom) and O₂ molecules.", "No lower state came from starting with parallel or opposed spins.", "It has no gap, as the valence and conduction bands overlap, by at least 0.10 eV."]}, "run_times": {"relaxation_and_ground_state": ["The learned potential PET-MAD, first guess at the structure, which DFT may not use (16 atoms): 11 s on 4 vCPUs (Intel Xeon).", "r²SCAN single point, 8 runs (16 atoms): from 4 s (5×5×5 k-mesh, light settings) to 23 s (432 k-points) on 4 vCPUs, summing to 89 s.", "r²SCAN single point (16 atoms, 5×5×5 k-mesh, spin-polarised, light settings): 3 s on one H100 GPU.", "r²SCAN single point, 2 runs (32 atoms, 4×4×4 k-mesh, spin-polarised, light settings): 13 to 14 s each on 16 vCPUs (AMD EPYC).", "r²SCAN relaxation (16 atoms, 250 k-points, 5 steps): 26 s on 4 vCPUs (Intel Xeon Platinum 8375C).", "r²SCAN single point with band energies, 3 runs (16 atoms, 250 k-points): from 14 s (bands at 19 k-points) to 23 s (bands at 21 k-points) on 4 vCPUs (Intel Xeon), summing to 57 s.", "r²SCAN single point with band energies (16 atoms, 250 k-points, bands at 227 k-points): 3 s on one H100 GPU.", "Together these used 19 vCPU-minutes and 6 s of an H100."]}}